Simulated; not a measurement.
{"material": "TiGe₂ on diamond(111)", "family": "contacts to diamond", "design": {"semiconductor": "diamond", "face": "(111)", "contact": "TiGe2", "termination": null}, "name": "TiGe₂ on diamond(111)", "semiconductor": "diamond", "semiconductor_face": "(111)", "contact": "TiGe2", "contact_structure": "C54", "contact_space_group": "Fddd", "spin": "none, so any magnetic order is left out", "terminating_element": null, "segregated_element": null, "method": "Periodic cells of alternating semiconductor and contact, each with two interfaces and its own orientation of the contact, which takes the strain. The learned potential PET-MAD chose each cell's endings and arrangement. Our DFT code then relaxed all but the semiconductor's middle in r²SCAN (PAW, 480 eV). A barrier joins r²SCAN's Fermi level to the bulk's HSE06 band edges through the electrostatic potential in that middle, with spin–orbit coupling in the valence edge. It and the interface energy are means of the cell's two interfaces. The interface energy is against the bulk semiconductor and the strained contact, whose strain energy is the learned potential's, at the chemical potentials given, which are in the middle of any range that is left free, and against the pure element for any added atoms. That with no reservoir has each cell at the potentials that favour it least, of those that the two crystals allow. A relaxation has settled once its forces are under 0.12 eV/Å and the next step promises under 0.03 eV, or once they are under 0.35 eV/Å and two steps have gained under 0.03 eV.", "check_against_measurements": {"summary": "This method failed its comparison with measurements on such contacts. Against published hole barriers of 38 contacts on bare or terminated diamond, it was 0.62 eV off (root mean square), and 0.31 eV too high on average. The difference between two contacts or terminations was 0.66 eV off, which ties with the 0.67 eV of predicting none. Compounds and interface energies are unchecked. That comparison came before terminated faces were made to keep their order, and a rerun of most of those cases was no better. The calculated gap is 5.30 eV, against a measured 5.47 (as quoted by Baumann and Nemanich, Journal of Applied Physics 83, 2072, 1998). So these values are this method's, and aren't known to be a real contact's.", "properties": {}}, "notes": ["every interface is clean and at 0 K; the search lets the outer 3 to 4 Å of each crystal mix, which for a reactive metal can take up most or all of the contact, as that may be only 11 Å thick", "the search is short and can miss the lowest arrangement, and the barriers have no image lowering or band bending", "the k-mesh is shifted to leave out the zone's centre, so states at a band's very edge aren't sampled; a negative barrier means that the Fermi level lies in the band, and its size is rough", "VASP supplied the band edges' small steps from the k-mesh to the true extrema, and the spin–orbit shift"], "electron_barrier_eV": 4.04, "hole_barrier_eV": 1.25, "hse06_band_gap_eV": 5.3, "interface_energy_J_per_m2": 1.85, "interface_energy_with_no_reservoir_J_per_m2": 2.5, "values_are": "means over the cells", "cells_without_a_result": 0, "barrier_standard_error_eV": 0.1, "barrier_standard_error_is": "from the 0.14 eV by which such a contact's cells usually scatter", "chemical_potentials_against_the_elements_eV": {"C": 0.0, "Ti": -0.6, "Ge": -0.3}, "cells": [{"contact_face": "(001)", "contact_strains_percent": [1.2, -0.0], "area_angstrom2": 22.0, "formula": "C72Ge14Ti10", "electron_barrier_eV": 4.05, "hole_barrier_eV": 1.25, "interface_energy_J_per_m2": 1.72, "k_mesh": [6, 6, 1], "largest_force_eV_per_angstrom": 0.303, "relaxation_settled": true, "thickest_mixed_layer_angstrom": 0.0, "contact_atoms": 24, "contact_atoms_over_3.6_angstrom_from_the_semiconductors": 18, "structure_from_the_learned_potential": {"lattice_angstrom": [[5.035, 0.0, 0.0], [-2.518, 4.361, 0.0], [-3.519, 1.85, 35.978]], "species": ["Ti", "Ge", "Ge", "Ge", "Ti", "Ti", "C", "C", "C", "C", "C", "C", "C", "C", "C", "C", "C", "C", "C", "C", "C", "C", "C", "C", "C", "C", "C", "C", "C", "C", "C", "C", "C", "C", "C", "C", "C", "C", "C", "C", "C", "C", "C", "C", "C", "C", "C", "C", "C", "C", "C", "C", "C", "C", "C", "C", "C", "C", "C", "C", "C", "C", "C", "C", "C", "C", "C", "C", "C", "C", "C", "C", "C", "C", "C", "C", "C", "C", "Ti", "Ti", "Ge", "Ge", "Ge", "Ti", "Ge", "Ge", "Ti", "Ti", "Ge", "Ge", "Ge", "Ge", "Ti", "Ti", "Ge", "Ge"], "cartesian_positions_angstrom": [[2.978, 2.049, -12.615], [0.51, 3.351, -12.524], [0.56, 0.48, -12.526], [3.76, 0.727, -10.466], [-1.228, 3.662, -10.288], [1.211, 2.171, -10.296], [2.518, 2.899, -8.502], [0.008, 2.905, -8.496], [1.261, 0.726, -8.496], [3.779, 0.73, -8.437], [-1.257, 3.63, -8.008], [0.004, 1.453, -7.977], [1.265, 3.635, -7.988], [2.52, 1.451, -7.977], [-1.254, 3.63, -6.428], [0.009, 1.453, -6.414], [1.266, 3.628, -6.426], [2.519, 1.455, -6.414], [-2.513, 4.355, -5.916], [3.782, 2.18, -5.912], [2.524, -0.004, -5.921], [1.264, 2.182, -5.901], [2.518, 4.359, -4.369], [-1.258, 2.18, -4.364], [2.517, 0.0, -4.372], [1.26, 2.179, -4.362], [1.26, 0.724, -3.854], [0.003, 2.909, -3.856], [3.776, 0.723, -3.856], [2.518, 2.907, -3.853], [1.259, 0.727, -2.313], [0.0, 2.907, -2.313], [3.777, 0.727, -2.313], [2.518, 2.907, -2.313], [2.518, 1.454, -1.799], [1.259, 3.634, -1.799], [0.0, 1.454, -1.799], [-1.259, 3.634, -1.799], [2.518, 1.454, -0.257], [1.259, 3.634, -0.257], [0.0, 1.454, -0.257], [-1.259, 3.634, -0.257], [-1.259, 2.18, 0.257], [-2.518, 4.361, 0.257], [1.259, 2.18, 0.257], [0.0, 4.361, 0.257], [-1.259, 2.18, 1.799], [-2.518, 4.361, 1.799], [1.259, 2.18, 1.799], [0.0, 4.361, 1.799], [0.0, 2.907, 2.313], [1.259, 0.727, 2.313], [2.518, 2.907, 2.313], [3.777, 0.727, 2.313], [-0.003, 2.904, 3.862], [1.256, 0.721, 3.854], [2.519, 2.903, 3.854], [3.778, 0.721, 3.852], [0.002, 1.447, 4.363], [2.518, 1.448, 4.369], [1.263, 3.629, 4.368], [-1.263, 3.632, 4.369], [2.526, 1.454, 5.907], [-1.254, 3.633, 5.918], [0.003, 1.45, 5.91], [1.265, 3.634, 5.911], [1.267, 2.177, 6.411], [0.006, 4.362, 6.418], [-1.253, 2.178, 6.414], [0.005, 0.001, 6.428], [1.262, 2.183, 7.974], [-1.255, 2.183, 7.974], [-0.002, 4.358, 7.984], [0.001, 0.004, 8.01], [0.005, 2.901, 8.432], [2.522, 2.906, 8.492], [3.77, 0.728, 8.493], [1.264, 0.734, 8.501], [2.487, 4.33, 10.291], [2.568, 1.463, 10.301], [0.022, 2.884, 10.457], [3.252, 0.262, 12.523], [-1.824, 3.149, 12.53], [0.791, 1.58, 12.623], [-0.516, 0.958, 14.747], [2.011, 2.348, 14.754], [-0.504, 3.833, 14.711], [3.273, 1.65, 16.914], [0.76, 0.16, 16.904], [0.744, 3.135, 16.905], [2.003, 0.951, 19.074], [-0.494, 2.336, 19.077], [2.012, 3.825, 19.067], [0.754, 1.642, 21.269], [3.278, 0.156, 21.232], [-1.762, 3.124, 21.229]]}, "structure_relaxed_in_r2scan": {"lattice_angstrom": [[5.035, 0.0, 0.0], [-2.518, 4.361, 0.0], [-3.272, 1.884, 36.086]], "species": ["Ti", "Ge", "Ge", "Ge", "Ti", "Ti", "C", "C", "C", "C", "C", "C", "C", "C", "C", "C", "C", "C", "C", "C", "C", "C", "C", "C", "C", "C", "C", "C", "C", "C", "C", "C", "C", "C", "C", "C", "C", "C", "C", "C", "C", "C", "C", "C", "C", "C", "C", "C", "C", "C", "C", "C", "C", "C", "C", "C", "C", "C", "C", "C", "C", "C", "C", "C", "C", "C", "C", "C", "C", "C", "C", "C", "C", "C", "C", "C", "C", "C", "Ti", "Ti", "Ge", "Ge", "Ge", "Ti", "Ge", "Ge", "Ti", "Ti", "Ge", "Ge", "Ge", "Ge", "Ti", "Ti", "Ge", "Ge"], "cartesian_positions_angstrom": [[2.846, 1.97, -12.632], [0.426, 3.297, -12.539], [0.414, 0.401, -12.53], [3.742, 0.74, -10.449], [-1.254, 3.636, -10.312], [1.229, 2.201, -10.295], [2.512, 2.901, -8.496], [0.003, 2.898, -8.492], [1.262, 0.733, -8.496], [3.776, 0.727, -8.432], [-1.26, 3.632, -8.008], [-0.002, 1.448, -7.978], [1.257, 3.635, -7.985], [2.52, 1.452, -7.977], [-1.256, 3.63, -6.427], [0.005, 1.452, -6.417], [1.255, 3.624, -6.421], [2.512, 1.451, -6.418], [-2.519, 4.356, -5.925], [3.777, 2.174, -5.914], [2.52, -0.004, -5.914], [1.257, 2.178, -5.903], [2.515, 4.356, -4.375], [-1.262, 2.177, -4.367], [2.517, -0.003, -4.368], [1.259, 2.178, -4.36], [1.255, 0.719, -3.857], [-0.004, 2.906, -3.854], [3.777, 0.723, -3.856], [2.519, 2.908, -3.854], [1.259, 0.727, -2.313], [0.0, 2.907, -2.313], [3.777, 0.727, -2.313], [2.518, 2.907, -2.313], [2.518, 1.454, -1.799], [1.259, 3.634, -1.799], [0.0, 1.454, -1.799], [-1.259, 3.634, -1.799], [2.518, 1.454, -0.257], [1.259, 3.634, -0.257], [0.0, 1.454, -0.257], [-1.259, 3.634, -0.257], [-1.259, 2.18, 0.257], [-2.518, 4.361, 0.257], [1.259, 2.18, 0.257], [0.0, 4.361, 0.257], [-1.259, 2.18, 1.799], [-2.518, 4.361, 1.799], [1.259, 2.18, 1.799], [0.0, 4.361, 1.799], [0.0, 2.907, 2.313], [1.259, 0.727, 2.313], [2.518, 2.907, 2.313], [3.777, 0.727, 2.313], [-0.001, 2.908, 3.855], [1.259, 0.723, 3.853], [2.522, 2.91, 3.855], [3.78, 0.726, 3.859], [0.002, 1.455, 4.366], [2.517, 1.454, 4.363], [1.259, 3.631, 4.365], [-1.256, 3.634, 4.377], [2.52, 1.455, 5.909], [-1.255, 3.634, 5.926], [0.001, 1.457, 5.915], [1.26, 3.633, 5.915], [1.263, 2.179, 6.42], [0.006, 4.367, 6.421], [-1.261, 2.178, 6.421], [-0.0, 0.0, 6.429], [1.258, 2.179, 7.978], [-1.258, 2.184, 7.978], [-0.001, 4.357, 7.985], [0.002, -0.0, 8.008], [-0.002, 2.902, 8.432], [2.518, 2.9, 8.493], [3.774, 0.737, 8.487], [1.263, 0.731, 8.498], [2.51, 4.354, 10.309], [2.541, 1.432, 10.293], [0.022, 2.893, 10.451], [3.307, 0.313, 12.534], [-1.718, 3.202, 12.533], [0.883, 1.631, 12.627], [-0.419, 0.945, 14.772], [2.12, 2.38, 14.78], [-0.399, 3.851, 14.728], [3.378, 1.663, 16.962], [0.867, 0.203, 16.953], [0.841, 3.124, 16.946], [2.103, 0.93, 19.131], [-0.392, 2.369, 19.139], [2.108, 3.829, 19.121], [0.854, 1.645, 21.355], [3.393, 0.189, 21.314], [-1.668, 3.116, 21.301]]}}, {"contact_face": "(010)", "contact_strains_percent": [-0.0, -0.3], "area_angstrom2": 22.0, "formula": "C72Ge12Ti9", "electron_barrier_eV": 4.04, "hole_barrier_eV": 1.26, "interface_energy_J_per_m2": 1.97, "k_mesh": [6, 6, 1], "largest_force_eV_per_angstrom": 0.3, "relaxation_settled": true, "thickest_mixed_layer_angstrom": 0.0, "contact_atoms": 21, "contact_atoms_over_3.6_angstrom_from_the_semiconductors": 15, "structure_from_the_learned_potential": {"lattice_angstrom": [[5.035, 0.0, 0.0], [-2.518, 4.361, 0.0], [2.486, -1.467, 33.947]], "species": ["Ge", "Ti", "Ge", "Ge", "Ti", "Ti", "C", "C", "C", "C", "C", "C", "C", "C", "C", "C", "C", "C", "C", "C", "C", "C", "C", "C", "C", "C", "C", "C", "C", "C", "C", "C", "C", "C", "C", "C", "C", "C", "C", "C", "C", "C", "C", "C", "C", "C", "C", "C", "C", "C", "C", "C", "C", "C", "C", "C", "C", "C", "C", "C", "C", "C", "C", "C", "C", "C", "C", "C", "C", "C", "C", "C", "C", "C", "C", "C", "C", "C", "Ti", "Ti", "Ge", "Ge", "Ti", "Ge", "Ge", "Ti", "Ge", "Ge", "Ti", "Ge", "Ge", "Ti", "Ge"], "cartesian_positions_angstrom": [[0.249, 1.498, -13.228], [-1.119, 3.615, -12.741], [2.861, 1.268, -12.166], [2.404, 3.104, -10.495], [-0.01, 1.474, -10.348], [-0.016, 4.325, -10.08], [3.778, 0.746, -8.482], [1.247, 0.742, -8.471], [-0.008, 2.889, -8.468], [2.518, 2.918, -8.441], [-0.007, 1.455, -7.989], [1.255, 3.639, -7.977], [2.516, 1.47, -7.981], [-1.266, 3.637, -7.972], [1.25, 3.643, -6.412], [-0.004, 1.456, -6.41], [2.512, 1.458, -6.414], [-1.26, 3.642, -6.407], [-0.004, 4.369, -5.902], [1.255, 2.187, -5.91], [3.772, 2.185, -5.909], [-2.522, 4.367, -5.907], [-0.002, 4.364, -4.361], [-1.262, 2.186, -4.364], [1.259, 2.182, -4.362], [-0.001, 0.005, -4.363], [1.263, 0.73, -3.848], [0.0, 2.911, -3.855], [3.77, 0.732, -3.849], [2.515, 2.912, -3.848], [1.259, 0.727, -2.313], [0.0, 2.907, -2.313], [3.777, 0.727, -2.313], [2.518, 2.907, -2.313], [2.518, 1.454, -1.799], [1.259, 3.634, -1.799], [0.0, 1.454, -1.799], [-1.259, 3.634, -1.799], [2.518, 1.454, -0.257], [1.259, 3.634, -0.257], [0.0, 1.454, -0.257], [-1.259, 3.634, -0.257], [-1.259, 2.18, 0.257], [-2.518, 4.361, 0.257], [1.259, 2.18, 0.257], [0.0, 4.361, 0.257], [-1.259, 2.18, 1.799], [-2.518, 4.361, 1.799], [1.259, 2.18, 1.799], [0.0, 4.361, 1.799], [0.0, 2.907, 2.313], [1.259, 0.727, 2.313], [2.518, 2.907, 2.313], [3.777, 0.727, 2.313], [-0.005, 2.908, 3.851], [1.251, 0.731, 3.85], [2.509, 2.909, 3.847], [3.769, 0.727, 3.852], [1.251, 3.634, 4.368], [2.51, 1.456, 4.363], [-0.008, 1.455, 4.364], [-1.266, 3.635, 4.364], [1.25, 3.631, 5.913], [2.508, 1.453, 5.904], [-1.269, 3.633, 5.91], [-0.01, 1.454, 5.913], [1.254, 2.177, 6.415], [2.509, 0.001, 6.416], [3.763, 2.176, 6.419], [5.026, 0.0, 6.424], [1.24, 2.184, 7.978], [-1.272, 2.183, 7.982], [-0.015, 4.357, 7.982], [-0.012, 0.003, 8.008], [-0.011, 2.908, 8.442], [2.5, 2.927, 8.478], [1.239, 0.723, 8.488], [3.768, 0.716, 8.49], [2.501, 1.493, 10.097], [2.499, 4.347, 10.371], [-0.113, 2.708, 10.496], [2.829, 0.172, 12.18], [1.372, 2.188, 12.762], [-2.299, 4.309, 13.251], [-1.112, 2.135, 14.098], [0.106, 4.342, 14.845], [1.4, 2.182, 15.547], [-2.39, 4.361, 16.269], [-1.144, 2.169, 16.983], [0.13, 4.335, 17.696], [1.401, 2.152, 18.422], [-2.412, 4.358, 19.121], [-1.113, 2.205, 19.87]]}, "structure_relaxed_in_r2scan": {"lattice_angstrom": [[5.035, 0.0, 0.0], [-2.518, 4.361, 0.0], [2.515, -1.49, 33.957]], "species": ["Ge", "Ti", "Ge", "Ge", "Ti", "Ti", "C", "C", "C", "C", "C", "C", "C", "C", "C", "C", "C", "C", "C", "C", "C", "C", "C", "C", "C", "C", "C", "C", "C", "C", "C", "C", "C", "C", "C", "C", "C", "C", "C", "C", "C", "C", "C", "C", "C", "C", "C", "C", "C", "C", "C", "C", "C", "C", "C", "C", "C", "C", "C", "C", "C", "C", "C", "C", "C", "C", "C", "C", "C", "C", "C", "C", "C", "C", "C", "C", "C", "C", "Ti", "Ti", "Ge", "Ge", "Ti", "Ge", "Ge", "Ti", "Ge", "Ge", "Ti", "Ge", "Ge", "Ti", "Ge"], "cartesian_positions_angstrom": [[0.244, 1.496, -13.273], [-1.131, 3.61, -12.749], [2.872, 1.249, -12.164], [2.419, 3.106, -10.504], [-0.014, 1.451, -10.398], [0.0, 4.288, -10.118], [3.778, 0.73, -8.493], [1.258, 0.727, -8.493], [0.001, 2.881, -8.481], [2.529, 2.903, -8.448], [0.003, 1.441, -7.995], [1.265, 3.624, -7.988], [2.52, 1.458, -7.989], [-1.256, 3.624, -7.983], [1.258, 3.635, -6.421], [0.003, 1.449, -6.423], [2.517, 1.457, -6.42], [-1.26, 3.632, -6.42], [-0.003, 4.362, -5.917], [1.256, 2.179, -5.914], [3.782, 2.176, -5.917], [-2.517, 4.363, -5.914], [-0.001, 4.365, -4.374], [-1.258, 2.181, -4.37], [1.256, 2.185, -4.367], [-0.0, -0.002, -4.367], [1.258, 0.728, -3.857], [-0.002, 2.914, -3.854], [3.775, 0.726, -3.857], [2.518, 2.907, -3.852], [1.259, 0.727, -2.313], [0.0, 2.907, -2.313], [3.777, 0.727, -2.313], [2.518, 2.907, -2.313], [2.518, 1.454, -1.799], [1.259, 3.634, -1.799], [0.0, 1.454, -1.799], [-1.259, 3.634, -1.799], [2.518, 1.454, -0.257], [1.259, 3.634, -0.257], [0.0, 1.454, -0.257], [-1.259, 3.634, -0.257], [-1.259, 2.18, 0.257], [-2.518, 4.361, 0.257], [1.259, 2.18, 0.257], [0.0, 4.361, 0.257], [-1.259, 2.18, 1.799], [-2.518, 4.361, 1.799], [1.259, 2.18, 1.799], [0.0, 4.361, 1.799], [0.0, 2.907, 2.313], [1.259, 0.727, 2.313], [2.518, 2.907, 2.313], [3.777, 0.727, 2.313], [-0.002, 2.901, 3.857], [1.256, 0.722, 3.855], [2.517, 2.904, 3.855], [3.776, 0.724, 3.853], [1.257, 3.631, 4.363], [2.515, 1.449, 4.367], [-0.002, 1.448, 4.37], [-1.261, 3.63, 4.365], [1.263, 3.634, 5.911], [2.521, 1.449, 5.911], [-1.259, 3.635, 5.911], [0.004, 1.45, 5.916], [1.265, 2.179, 6.416], [2.519, -0.004, 6.421], [3.777, 2.178, 6.417], [5.037, -0.0, 6.426], [1.262, 2.186, 7.978], [-1.247, 2.187, 7.982], [0.005, 4.352, 7.99], [0.004, 0.009, 7.999], [0.013, 2.907, 8.449], [2.521, 2.926, 8.477], [1.261, 0.726, 8.491], [3.78, 0.723, 8.491], [2.525, 1.519, 10.125], [2.505, 4.359, 10.388], [-0.094, 2.71, 10.502], [2.882, 0.204, 12.169], [1.365, 2.184, 12.754], [-2.265, 4.278, 13.265], [-1.091, 2.109, 14.138], [0.124, 4.317, 14.807], [1.425, 2.165, 15.557], [-2.368, 4.343, 16.268], [-1.128, 2.153, 16.986], [0.151, 4.316, 17.699], [1.418, 2.132, 18.405], [-2.387, 4.333, 19.142], [-1.093, 2.18, 19.82]]}}], "notes_on_the_results": {"notes": ["the search could add or remove atoms at the chemical potentials given, as if from a reservoir, and the interface energy includes what that gained; had the two crystals been their only source, with pure elements left over, the same cells would give 2.50 J/m², or less if those elements reacted in turn"]}, "run_times": ["structure search with the learned potential PET-MAD, 2 runs (93 to 96 atoms): 627 to 1,217 s each on 16 vCPUs (AMD EPYC).", "r²SCAN relaxation in our DFT code, 2 runs (93 to 96 atoms): 143 to 175 s each on 16 vCPUs (AMD EPYC).", "r²SCAN single point in our DFT code (96 atoms): 105 s on 16 vCPUs (AMD EPYC).", "r²SCAN single point in our DFT code (93 atoms): 58 s on 16 vCPUs (AMD EPYC)."]}